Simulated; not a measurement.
{"formula": "Pb5ZrTi4O15", "space_group": "Cmm2", "property": "point defect", "of": {"defect": "Tl on Pb's site", "site": ["Pb", "2a", 0, 0, 0]}, "method": {"name": "r²SCAN supercell at one k-point, searched from several starting structures in PBEsol, corrected for its size, and set against HSE06's band edges", "program": "VASP 6.6.1, with our DFT code for the band edges and the permittivity, and pydefect 0.10.1 for the correction", "known_error": "Twenty-four acceptors' levels were 0.26 eV from measured ones on average, and mostly too deep; formation energies were 0.5 eV off for Schottky and Frenkel pairs, nearly all in halides, and a like calculation of neutral oxygen vacancies was 0.8 eV off."}, "notes": ["Spin–orbit coupling is left out, and could move a level in the 6p shell of Tl by half an eV or more, though hardly one in its 6s shell.", "Only the nearest neighbours are listed, so longer bonds may be left out. In such a compound of Pb and Ti, HSE06's gap may be too wide as well as too narrow, and the levels' depths err with it. The edges' error also passes into the formation energies of charged states, and of those with a shallow or localised carrier.", "The remaining notes are on the crystal's structure and ground state.", "The gap in r²SCAN is typically 20 to 30% too narrow, by our tests."], "caution": "Some of these results are doubtful; see the notes after them.", "structure": {"cell": {"a": 5.526, "b": 27.645, "c": 4.381}, "sites": [["Pb", "2a", 0, 0, 0], ["Pb", "4e", 0, 0.2004, -0.0056], ["Pb", "4e", 0, 0.3974, 0.9962], ["Zr", "2b", 0, 0.5, 0.4433], ["Ti", "4e", 0, 0.1025, 0.4478], ["Ti", "4e", 0, 0.2991, 0.4461], ["O", "2b", 0, 0.5, 0.8924], ["O", "4c", 0.25, 0.25, 0.3507], ["O", "4e", 0, 0.103, 0.8459], ["O", "4e", 0, 0.2997, 0.8443], ["O", "8f", 0.2403, 0.0529, 0.3517], ["O", "8f", 0.2484, 0.3485, 0.3477]], "relaxed_in": "r²SCAN", "starting_structure": "a calculated one from the Materials Project"}, "values": {"host_band_gap_eV": 3.21, "stable_charges": [1, -1], "further_charges_may_be_stable": true, "transition_levels": [{"charges": "+1/-1", "above_valence_band_eV": 0.56, "below_conduction_band_eV": 2.64}], "formation_energy_with_fermi_level_at_valence_band_top_eV": {"+1": 0.48, "-1": 1.6}, "formation_energy_with_fermi_level_in_mid_gap_eV": 0.0, "growth_for_these_energies": {"favours_the_defect": "most", "chemical_potentials_from_elements_at_0_K_eV": {"Tl": -0.57, "Pb": -1.4}, "in_equilibrium_with": ["the phases into which the crystal would decompose, in its place", "O₂ gas at 1000 K and 1 bar", "solid PbO from the Materials Project", "solid PbTiO₃ from the Materials Project", "solid Tl₂TiO₃ from the Materials Project"]}}, "ground_state": {"method": "r²SCAN", "program": "our DFT code", "energy_above_hull_meV_per_atom": 10, "magnetic_order": "none"}, "notes_on_the_results": {"notes": ["Charges from +1 to −1 were calculated, in a supercell of 100 atoms whose images lie 10.4 Å apart. There, at one mean-value k-point, away from Γ, VASP relaxed ten defect structures with PBEsol, and then, with r²SCAN, the best at each charge that the defect held. A relaxation stops, often at its first step in the second functional, once it is predicted to gain under 4 meV more in the first or 8 meV in the second, and that gain is counted. One that runs out of steps may have up to 50 meV left. The size correction (after Kumagai and Oba) uses a static permittivity of 19 to 84 by axis. Of three sites it is on the one that is lowest at a charge of −1, by 0.15 and 0.20 eV in PBEsol. Its other charges were started only there, and on another site its levels may differ.", "Aligned by the mean electrostatic potential, HSE06's valence-band top lies 0.38 eV below r²SCAN's, and its conduction-band bottom 0.53 eV above r²SCAN's, whose gap is 2.29 eV with the supercell's settings. These values leave out spin–orbit coupling, which narrows the ground state's gap by 0.03 eV. Unless it is said below, a deep level stays put while those edges move, so its depth changes by that edge's shift.", "The level (+1/−1) takes more than one electron at once, but there the charge 0 lies 0.07 eV higher with its hole self-trapped (and its self-interaction taken out), so near that a negative U isn't shown.", "At a charge of −1, it has 12 O at 2.80 to 3.24 Å, where Pb had 8 O at 2.50 to 2.93 Å, and lies 0.3 Å off the site. At a charge of +1, it has 8 O at 2.29 to 2.76 Å, where Pb had 8 O at 2.50 to 2.93 Å.", "These energies put the crystal 10 meV per atom above its competing phases of other formulas, which is within the functional's error, so it is taken as level with them, which narrows the chemical potentials' range or fixes them.", "The following capture's numbers are only for information, and aren't settled, since one of its two states is never stable. At a charge of 0 the defect can capture an electron from the conduction-band bottom, which frees 2.72 eV. The atoms then move, by 4.4 amu^½ Å in mass-weighted distance, and give 0.87 eV to phonons, so the emission peaks at 1.85 eV. Of that relaxation, 0.24 eV is the correction for the cell's size, mostly for the ions' polarisation beyond it. The motion and its forces are only those within the cell. By the forces that set off that motion, the phonons' mean energy is 46 meV, and so the Huang–Rhys factor is 19. That makes the band 0.47 eV wide at half its height in the cold, and 0.56 eV at 300 K. The two states' parabolas cross 0.98 eV up, which is the classical barrier to capture without light. Any error in HSE06's gap passes into these energies. This capture is at the level (0/−1), 0.49 eV above the valence-band top and 2.72 eV below the conduction-band bottom. That isn't among the levels above, since the state at a charge of 0 misses being stable by 0.07 eV where it comes nearest. In that state the hole traps itself. 48% of its orbital is on one Tl, with 13% in all on two O nearby. The Tl's 8 bonds to O, of 2.80 to 2.96 Å, shorten by between 0.05 and 0.25 Å. The Tl moves 0.29 Å relative to those neighbours.", "With the Fermi level at the valence-band top, the formation energy is 1.11 eV at a charge of 0. By these runs that charge is never stable.", "O₂ is taken as no richer than at 1000 K and 1 bar, and all else is at 0 K. With the Fermi level less than 1.60 eV below the conduction-band bottom its energy is below zero, so it would form until it had pushed the Fermi level back."]}, "run_times": {"this_property": ["Our DFT code, r²SCAN single point (25 atoms, 30 k-points): 22 s on 4 vCPUs (AMD EPYC).", "Our DFT code, HSE06 single point with band energies (25 atoms, 30 k-points, bands at 4 k-points): 4.1 min on 16 vCPUs (AMD EPYC).", "Our DFT code, r²SCAN single point with band energies (25 atoms, 72 k-points, bands at 4 k-points): 44 s on 4 vCPUs (AMD EPYC).", "Our DFT code, r²SCAN DFPT Γ-point phonons, permittivity and Born charges with their ground state (25 atoms, 30 k-points, further k-points of its own for the field's response): 2.4 min on 16 vCPUs (AMD EPYC).", "Our DFT code, r²SCAN DFPT Γ-point phonons with their ground state (25 atoms, 100 k-points): 3.1 min on 16 vCPUs (AMD EPYC).", "pydefect, finite-size charge corrections, 16 runs: 2 to 6 s each on 4 vCPUs (AMD EPYC), summing to 49 s.", "Its runs, timed or not, include those on the perfect crystal, and any on an element, but not those behind its hull of competing phases."]}}